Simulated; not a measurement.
{"formula": "SrTiO3", "space_group": "Pm-3m", "property": "point defect", "of": {"defect": "Fe on Sr's site"}, "method": {"name": "DD-RSH-CAM supercell at one k-point, with the atoms relaxed from where r²SCAN left them after a search in PBEsol, and corrected for its size, with r²SCAN's changes of energy in a larger supercell of 130 atoms", "program": "VASP 6.6.1, with our DFT code for the band gap and the permittivities, and pydefect 0.10.1 for the correction", "known_error": "Only four levels of V to Ni in semiconductors were checked, which were 0.5 eV from measured ones on average and up to 1.2; those tests had no larger supercell and no relaxation in the hybrid. This method failed a later check on 3d metals on a host atom's site, though it would have passed without the cases in Ge. It missed 4 of 13 measured levels, and we allowed at most a fifth. With each missed one put at a band edge, it was off by 27% of the gap on average, and a guess of mid-gap by 28%. That leaves out 32 more, which it hadn't settled or hadn't been run for. Of the 8 in hosts other than Ge it missed 1, and was off by 19%, against that guess's 23%."}, "notes": ["Charges from +2 to −2 were calculated, in a supercell of 60 atoms whose images lie 9.6 Å apart. There, at one mean-value k-point, away from Γ, VASP relaxed 30 defect structures with PBEsol, and then, with r²SCAN, the best at each charge that the defect held. A relaxation stops, often at its first step in the second functional, once it is predicted to gain under 4 meV more in the first or 8 meV in the second, and that gain is counted. One that runs out of steps may have up to 50 meV left. The size correction (after Kumagai and Oba) uses a static permittivity taken as over 200. In our DFT code's perturbation theory with r²SCAN a polar vibration is imaginary, at 87i cm⁻¹, so the crystal has no static permittivity of its own, and that vibration is taken as real and very soft.", "Where Fe has a partly filled d or f shell, its levels are less sure, since its starting structures and spins come from semilocal functionals, and a hybrid too can misplace such a shell.", "An electron that might trap itself beside it wasn't sought. Only the nearest neighbours are listed, so longer bonds may be left out.", "The remaining notes are on the crystal's structure and ground state.", "The gap in r²SCAN is typically 20 to 30% too narrow, by our tests."], "caution": "Some of these results are doubtful; see the notes after them.", "structure": {"cell": {"a": 3.907}, "sites": [["Sr", "1a", 0, 0, 0], ["Ti", "1b", 0.5, 0.5, 0.5], ["O", "3c", 0, 0.5, 0.5]], "relaxed_in": "r²SCAN", "starting_structure": "a measured one from the Crystallography Open Database"}, "values": {"host_band_gap_eV": 4.26, "stable_charges": [2, 1, 0, -1], "further_charges_may_be_stable": true, "transition_levels": [{"charges": "+2/+1", "above_valence_band_eV": 0.71, "below_conduction_band_eV": 3.55}, {"charges": "+1/0", "above_valence_band_eV": 2.64, "below_conduction_band_eV": 1.62}, {"charges": "0/-1", "above_valence_band_eV": 3.67, "below_conduction_band_eV": 0.59}], "capture_of_a_carrier": {"charge_before": 0, "captures": "hole", "zero_phonon_line_eV": 2.64, "relaxation_energy_eV": 1.41, "mean_phonon_energy_meV": 57, "huang_rhys_factor": null, "classical_barrier_to_nonradiative_capture_eV": 0.27, "emission_peak_if_radiative_eV": 1.23, "emission_width_at_300_K_eV": 0.75}}, "measured": ["Measured on SrTiO3 (phase not stated): defect level above the valence band 0.6 eV (for Fe, 973 K, acceptor, approximate)."], "ground_state": {"method": "r²SCAN", "program": "our DFT code", "energy_above_hull_meV_per_atom": 0, "magnetic_order": "none"}, "notes_on_the_results": {"notes": ["The perfect crystal gains by a distortion that a defect or a carrier set off in another calculation, so it is probably unstable at 0 K, and these numbers are for the undistorted form.", "VASP then relaxed the perfect cell and six of the defect's structures in DD-RSH-CAM, on the same lattice. The perfect cell's atoms hardly moved. The valence-band top is the perfect cell's highest level, moved by r²SCAN's step from its k-point to the true top, and the gap of 4.3 eV is DD-RSH-CAM's by our DFT code. DD-RSH-CAM's share of exact exchange falls from 100% at short range to 18% at long range, which is the inverse of the crystal's electronic permittivity, and is half way between at 0.3 Å. Where a band edge is made of d levels whose shell isn't full, DD-RSH-CAM's gap can be far too wide: by 1 to 3 eV in the monoxides from MnO to NiO (Liu et al., 2020, J. Phys.: Condens. Matter 32, 015502). In our tests it is 0.7 eV too wide in TiO₂, whose shell is empty, and in LiCoO₂, whose cobalt has no moment, it is 6.5 eV where HSE06 gives 4.2.", "With r²SCAN, VASP also relaxed the states that are stable or nearly so in a larger supercell, of 130 atoms whose images lie 12.4 Å apart, and corrected them likewise. That changed their energies by −0.18 eV at +2, −0.12 eV at +1, −0.11 eV at 0 and −0.13 eV at −1. DD-RSH-CAM wasn't run in that cell, and its energies at those charges are given the same changes.", "As the Fermi level rises through the gap, the defect's charge goes from +2 to +1, then 0, then −1. (+2/+1) lies 0.71 eV above the valence-band top and 3.55 eV below the conduction-band bottom. (+1/0) lies 2.64 eV above the valence-band top and 1.62 eV below the conduction-band bottom. (0/−1) lies 3.67 eV above the valence-band top and 0.59 eV below the conduction-band bottom.", "Counting from the valence-band top, the study from r²SCAN's energies, in HSE06's gap of 3.3 eV, has (+2/+1) at 1.22 eV; (+1/0) at 2.27 eV; (0/−1) at 3.15 eV. That puts (+2/+1) 2.12 eV, (+1/0) 1.07 eV and (0/−1) 0.19 eV below HSE06's conduction-band bottom.", "At a charge of 0, with four unpaired electrons and 96% of the atoms' spin on one Fe, it has 5 O at 2.10 to 2.22 Å, where Sr had 12 O at 2.76 Å (of which 7 O are now 3.04 to 3.56 Å away), and lies 0.8 Å off the site. At a charge of −1, with three unpaired electrons and 78% of the atoms' spin on one Fe, it has 5 O at 2.13 to 2.21 Å, where Sr had 12 O at 2.76 Å (of which 7 O are now 3.06 to 3.50 Å away), and lies 0.9 Å off the site. At a charge of +1, with five unpaired electrons and 88% of the atoms' spin on one Fe, it has 5 O at 1.93 to 2.03 Å, where Sr had 12 O at 2.76 Å (of which 7 O are now 3.18 to 3.78 Å away), and lies 1.0 Å off the site. At a charge of +2, with four unpaired electrons and 77% of the atoms' spin on one Fe, it has 5 O at 1.94 to 2.11 Å, where Sr had 12 O at 2.76 Å (of which 7 O are now 3.10 to 3.78 Å away), and lies 1.0 Å off the site.", "In DD-RSH-CAM some of the charge is in a band at a charge of −2, so that state is left out.", "At a charge of −2 the run of a structure that isn't among the stable ones in r²SCAN didn't finish soundly, and is left out.", "The defect's own relaxation in DD-RSH-CAM gained 0.58 eV at +2, 0.07 eV at +1, 0.26 eV at 0 and 0.66 eV at −1.", "At a charge of 0 the defect can capture a hole from the valence-band top, which frees 2.64 eV. The atoms then move, by 10.8 amu^½ Å in mass-weighted distance, and give 1.41 eV to phonons, so the emission peaks at 1.23 eV. Of that relaxation, 0.41 eV is the correction for the cell's size, mostly for the ions' polarisation beyond it. The motion and its forces are only those within the cell. By the forces that set off that motion, the phonons' mean energy is 57 meV, and so the Huang–Rhys factor is 25. That makes the band 0.67 eV wide at half its height in the cold, and 0.75 eV at 300 K. The two states' parabolas cross 0.27 eV up, which is the classical barrier to capture without light. Any error in DD-RSH-CAM's gap passes into these energies. Stiff modes rule the phonons' mean energy, and far softer ones the atoms' motion, so that Huang–Rhys factor can't be trusted. This isn't the light of a transition within Fe's own d or f shells, which wasn't calculated. This hybrid's light wasn't checked against measurement.", "The functionals r²SCAN, HSE06 and DD-RSH-CAM agree that this defect can turn positive (a donor level), but not on whether it can also turn negative (an acceptor level): in r²SCAN and DD-RSH-CAM it is stable at a charge of +2, +1, 0 and −1; in HSE06 at +2, +1 and 0. A level counts here however deep it is, and needn't dope the crystal. Further charges may be stable in HSE06 and DD-RSH-CAM. Of the levels that can be compared, (+2/+1) differs most: r²SCAN, HSE06 and DD-RSH-CAM put it 37%, 19% and 17% of the way up their gaps, and differ by 20% of the gap. These results aren't independent: each hybrid starts from r²SCAN's structures and spins and tries no other charge, and r²SCAN takes HSE06's band edges.", "Across a series of dopants on Sr's site in this crystal, r²SCAN, HSE06 and DD-RSH-CAM mostly agree on the trend of the levels that all three give as values. Among 10 dopants, 25 pairs of those levels have the same charges and lie at least 5% of the gap apart in some functional, and all three put 23 of these pairs in the same order. That leaves out any level that one of them doesn't settle, on which they may agree less. On whether a dopant can turn positive, negative, both or neither anywhere in the gap, they agree for 6 of the 7 whose stable charges all three give."]}, "run_times": {"this_property": ["Our DFT code, r²SCAN DFPT permittivity and Born charges with their ground state (5 atoms, 256 k-points, further k-points of its own for the field's response): 14 s on 4 vCPUs (Intel Xeon Platinum 8259CL).", "Our DFT code, RPA@r²SCAN dielectric matrix at one q-point with its ground state (5 atoms, 2×2×2 k-mesh, 535 empty bands, 150 eV screening cutoff): 4 s on 4 vCPUs (AMD EPYC).", "Our DFT code, DD-RSH-CAM single point (5 atoms, 128 k-points): 7 s on 16 vCPUs (AMD EPYC).", "Our DFT code, r²SCAN single point (5 atoms, 128 k-points): 6 s on 4 vCPUs (Intel Xeon Platinum 8259CL).", "Our DFT code, HSE06 single point (5 atoms, 128 k-points): 5 s on 16 vCPUs (AMD EPYC).", "Our DFT code, r²SCAN single point with band energies (5 atoms, 500 k-points, bands at 4 k-points): 4 s on 4 vCPUs (AMD EPYC).", "Our DFT code, r²SCAN DFPT Γ-point phonons, permittivity and Born charges with their ground state (5 atoms, 256 k-points, further k-points of its own for the field's response): 16 s on 4 vCPUs (Intel Xeon 6975P-C).", "pydefect, finite-size charge corrections, 39 runs: 2 to 4 s each on 4 vCPUs, summing to 89 s.", "Its runs, timed or not, include those on the perfect crystal, and the semilocal search for the defect's structures."]}}